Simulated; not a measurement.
{"formula": "VP4O12", "space_group": "C2/c", "property": "relaxed structure and formation energy", "method": {"name": "r²SCAN+U (U = 1 eV on V)", "program": "dft", "known_error": "On oxides and halides with a U in our tests, it missed measured formation enthalpies by 0.03 eV per atom and volumes by 1% on average. Its competing phases and elements may have used any of our builds. Put on one zero, their energies agreed within 0.13 meV per atom in nine of ten, but about one magnetic run in fifty ended in another state."}, "notes": ["A learned potential took the relaxation's first steps, and DFT finished it. No distortion of lower symmetry was looked for, except any that an order of spins or orbitals brings, so the crystal may be unstable against one.", "The hull is built from a list of measured and predicted phases of these elements, in the same method. Most of those were relaxed by a learned potential and then loosely by DFT, which in a few left the potential's cell as it was.", "The energies of the metals with a U, and of O₂, F₂ and Cl₂, each have a shift that is fitted to measured formation enthalpies.", "A label such as P1 counts that element's sites, in the structure's order.", "The formation energy is relative to V's fitted energy, black P (measured enthalpies usually start from red P or else from white P, which lies higher) and O₂'s fitted energy.", "In our tests on six oxides and oxyhalides of Ti or V with one d electron, the gap in r²SCAN with a U was 0.1 to 0.7 eV too narrow in three, but about 0.8 too wide in the three whose measured gaps are only 0.1 to 0.2 eV.", "r²SCAN+U can choose the wrong magnetic order, or give one to a crystal that really has none.", "A U can give moments to a compound with one d electron that really has none, as it does the metal SrVO₃, and VO₂, whose ions really pair."], "caution": "Some of these results are doubtful; see the notes after them.", "values": {"formation_energy_eV_per_atom": -2.326, "energy_above_hull_meV_per_atom": 38, "band_gap_eV": 1.5, "gap_is_direct": true, "least_direct_gap_eV": 1.5, "density_g_per_cm3": 2.94, "volume_Å3_per_atom": 12.21, "magnetic_order": "antiferromagnetic", "kind_of_order_is_decided_in_this_method": false, "net_moment_μB_per_formula_unit": 0.0, "dimensions_of_bonding": 3, "is_polar": false, "nearest_neighbours_Å": {"P–O": 1.44, "V–O": 1.85}, "neighbours": {"V": "6 O (2 at 1.85, 2 at 1.96 and 2 at 1.99 Å) [VO₆ octahedron]", "P1 and P2": "4 O at 1.44 to 1.63 Å", "O1": "1 P at 1.44 Å", "O2 and O4": "2 P at 1.58 to 1.63 Å (131 to 135° apart)", "O3, O5 and O6": "1 P at 1.49 to 1.55 Å and 1 V at 1.85 to 1.99 Å (P–O–V 133 to 149°)"}, "lowest_mixture_of_other_formulas": [{"formula": "VP2O7", "space_group": "P-1", "share_of_atoms": 0.588, "formation_energy_eV_per_atom": -2.462, "structure_is_from": "Alexandria"}, {"formula": "P2O5", "space_group": "Pnma", "share_of_atoms": 0.412, "formation_energy_eV_per_atom": -2.224, "structure_is_from": "the Materials Project"}], "energy_above_that_mixture_meV_per_atom": 38}, "structure": {"cell": {"a": 11.638, "b": 8.148, "c": 9.799, "beta": 116.72}, "sites": [["V", "4c", 0.25, 0.25, 0], ["P", "8f", -0.0089, 0.242, 0.0291], ["P", "8f", 0.1827, 0.0075, 0.6974], ["O", "8f", 0.0294, 0.3887, 0.4026], ["O", "8f", 0.0536, 0.0922, 0.1502], ["O", "8f", 0.0753, 0.2448, 0.944], ["O", "8f", 0.1428, 0.1602, 0.5855], ["O", "8f", 0.2287, 0.066, 0.8578], ["O", "8f", 0.2259, 0.4025, 0.8343]], "relaxed_in": "r²SCAN+U (U = 1 eV on V)", "before_relaxation": {"source": "a calculated one from the Materials Project", "space_group": "C2/c", "cell": {"a": 12.348, "b": 8.171, "c": 9.944, "beta": 116.85}, "sites": [["V", "4c", 0.25, 0.25, 0], ["P", "8f", 0.0055, 0.2472, 0.0329], ["P", "8f", 0.1785, 0.0164, 0.6885], ["O", "8f", 0.0088, 0.3948, 0.3957], ["O", "8f", 0.064, 0.0967, 0.1551], ["O", "8f", 0.0809, 0.2447, 0.9426], ["O", "8f", 0.1258, 0.1703, 0.5791], ["O", "8f", 0.2307, 0.0744, 0.8493], ["O", "8f", 0.2338, 0.4236, 0.8512]]}}, "notes_on_the_results": {"notes": ["The lowest orders that were compared lie within 1 meV per magnetic atom of each other, so in this method the crystal would order only below about 10 K, if at all, unless other pairs of spins couple more strongly.", "Through its 6 O, V shares corners with 6 P. Through its 4 O, P1 shares corners with 1 V and 2 P (P–O–P 131 to 135°). Through its 4 O, P2 shares corners with 2 V and 2 P (P–O–P 131 to 135°).", "Another structure of this formula, one from the Materials Project in space group Pbcn, lies 19 meV per atom below the crystal. That structure has a formation energy of −2.345 eV per atom and 13.8 Å³ per atom, and is listed with 68 atoms in its primitive cell. On its own mesh of k-points, that structure's gap is 1.2 eV in r²SCAN+U (a full calculation may find another magnetic order, and a gap that differs by about 1 eV).", "The magnetic order is undecided, since the lowest states are too close to rank with confidence.", "The gap depends on the order: in r²SCAN+U and on the same k-points, another state, with a net moment of 1.0 μB per formula unit, has a gap that is 0.20 eV narrower.", "Occupations of the d shells' natural orbitals, out of 1 for each spin, with U = 1 eV on V: V, majority 0.99, 0.33, 0.28, 0.24, 0.20 and minority 0.29, 0.25, 0.18, 0.16, 0.10.", "The electrons with a U may settle in several states, and this is the lowest that a search found in this cell.", "The band gap is direct, at the zone-boundary point k = (1, 0, 0). Here k is in the reciprocal axes of the conventional cell."]}, "run_times": {"relaxation_and_ground_state": ["The learned potential PET-OMat, first guess at the structure, which DFT may not use (34 atoms): 18 s on 4 vCPUs (AMD EPYC).", "r²SCAN+U single point, 14 runs (spin-polarised): from 5 s (34 atoms, 18 k-points, light settings) to 2.2 min (34 atoms, 100 k-points) on 16 vCPUs, summing to 5.7 min.", "r²SCAN+U single point, 2 runs (34 atoms, 16 k-points, light settings): 9 s and 29 s (spin-polarised) on 4 vCPUs (Intel Xeon).", "r²SCAN+U search for the lowest filling of the orbitals, 2 runs (34 atoms, 9 k-points, spin-polarised, light settings): 33 s to 3.9 min each on 4 vCPUs (Intel Xeon).", "r²SCAN+U relaxation (34 atoms, 30 k-points, spin-polarised, 9 steps): 44 s on 16 vCPUs (Intel Xeon).", "r²SCAN+U single point with band energies, 2 runs (34 atoms, 100 k-points, spin-polarised): 51 s (bands at 123 k-points) and 58 s (bands at 22 k-points) on 16 vCPUs.", "Together these used 2.5 vCPU-hours."]}}